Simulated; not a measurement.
{"material": "TiTe on 3C-SiC(110)", "family": "contacts to silicon carbide", "design": {"semiconductor": "3C-SiC", "face": "(110)", "contact": "TiTe"}, "name": "TiTe on 3C-SiC(110)", "semiconductor": "3C-SiC", "semiconductor_face": "(110)", "contact": "TiTe", "contact_structure": "relaxed from COD 1539681", "contact_space_group": "P6_3/mmc", "spin": "none, so any magnetic order is left out", "terminating_element": null, "segregated_element": null, "method": "Periodic cells of alternating semiconductor and contact, each with two interfaces and its own orientation of the contact, which takes the strain. The learned potential PET-MAD chose each cell's endings and arrangement. Our DFT code then relaxed all but the semiconductor's middle in r²SCAN (PAW, 480 eV). A barrier joins r²SCAN's Fermi level to the bulk's HSE06 band edges through the electrostatic potential in that middle, with spin–orbit coupling in the valence edge. It and the interface energy are means of the cell's two interfaces. The interface energy is against the bulk semiconductor and the strained contact, whose strain energy is the learned potential's, at the chemical potentials given, which are in the middle of any range that is left free, and against the pure element for any added atoms. That with no reservoir has each cell at the potentials that favour it least, of those that the two crystals allow. A relaxation has settled once its forces are under 0.12 eV/Å and the next step promises under 0.03 eV, or once they are under 0.35 eV/Å and two steps have gained under 0.03 eV.", "check_against_measurements": {"summary": "This method failed its comparison with measurements on such contacts. Against 8 published barriers of cleanly laid or reacted contacts on bare 6H-SiC, it was 0.39 eV off (root mean square), and 0.18 eV too high on average. Seven more, on oxygen-covered 3C-SiC, were 0.71 eV too low. Over all 15, the difference between two contacts was 0.51 eV off, which is worse than the 0.41 eV of predicting none, and had the right sign in only 12 of 23 pairs that differ by 0.2 eV or more. Most compounds, and interface energies, are unchecked. The calculated gaps are 0.11 to 0.14 eV under the measured ones in Hara's thesis (Kyoto University). So these values are this method's, and aren't known to be a real contact's.", "properties": {}}, "notes": ["with one cell, the barrier is that of the arrangement found, and another search could give a different one", "every interface is clean and at 0 K; the search lets the outer 3 to 4 Å of each crystal mix, which for a reactive metal can take up most or all of the contact, as that may be only 11 Å thick", "the search is short and can miss the lowest arrangement, and the barriers have no image lowering or band bending", "the k-mesh is shifted to leave out the zone's centre, so states at a band's very edge aren't sampled; a negative barrier means that the Fermi level lies in the band, and its size is rough", "VASP supplied the band edges' small steps from the k-mesh to the true extrema, and the spin–orbit shift"], "electron_barrier_eV": 0.49, "hole_barrier_eV": 1.74, "hse06_band_gap_eV": 2.22, "interface_energy_J_per_m2": 1.85, "interface_energy_with_no_reservoir_J_per_m2": 2.41, "values_are": "means over the cells", "cells_without_a_result": 0, "barrier_standard_error_eV": 0.27, "barrier_standard_error_is": "from the 0.27 eV by which such a contact's cells usually scatter", "chemical_potentials_against_the_elements_eV": {"Si": -0.36, "C": -0.36, "Ti": -0.69, "Te": -0.69}, "cells": [{"contact_face": "(0001)", "contact_strains_percent": [-4.1, -6.0], "area_angstrom2": 53.6, "formula": "C49Si48Te15Ti20", "electron_barrier_eV": 0.49, "hole_barrier_eV": 1.74, "interface_energy_J_per_m2": 1.85, "rough_electron_barriers_at_the_semiconductors_upper_and_lower_faces_from_the_field_in_its_middle_eV": [0.72, 0.25], "k_mesh": [6, 4, 1], "largest_force_eV_per_angstrom": 0.091, "relaxation_settled": true, "thickest_mixed_layer_angstrom": 0.0, "contact_atoms": 35, "contact_atoms_over_3.6_angstrom_from_the_semiconductors": 22, "structure_from_the_learned_potential": {"lattice_angstrom": [[-6.157, 0.0, 0.0], [-3.079, -8.707, 0.0], [-1.637, 2.462, 31.888]], "species": ["Te", "Te", "Te", "Te", "Te", "Ti", "Ti", "Ti", "Ti", "Ti", "C", "Si", "C", "Si", "C", "Si", "Si", "C", "C", "C", "Si", "Si", "Si", "C", "C", "Si", "Si", "C", "Si", "C", "Si", "C", "Si", "C", "Si", "C", "Si", "C", "Si", "C", "Si", "C", "Si", "C", "Si", "C", "Si", "C", "Si", "C", "Si", "C", "Si", "C", "Si", "C", "Si", "C", "Si", "C", "Si", "C", "Si", "C", "Si", "C", "Si", "C", "Si", "C", "Si", "C", "Si", "C", "Si", "C", "Si", "C", "Si", "C", "Si", "C", "Si", "C", "Si", "C", "Si", "C", "Si", "C", "C", "Si", "C", "Si", "C", "C", "Si", "Si", "C", "Si", "Si", "Si", "Si", "C", "C", "C", "C", "Ti", "Ti", "Ti", "Ti", "Ti", "Te", "Te", "Te", "Te", "Te", "Ti", "Ti", "Ti", "Ti", "Ti", "Te", "Te", "Te", "Te", "Te", "Ti", "Ti", "Ti", "Ti", "Ti"], "cartesian_positions_angstrom": [[-5.12, -7.051, -12.207], [-5.082, -0.15, -12.182], [-5.054, -3.708, -12.121], [-2.107, -1.915, -12.094], [-1.977, -5.329, -12.109], [-6.179, -1.861, -10.382], [-3.115, -7.25, -10.307], [-6.153, -8.651, -10.204], [-1.546, -4.33, -9.547], [-4.655, -4.304, -9.459], [-3.082, -5.528, -8.569], [-7.584, -6.73, -8.504], [-6.175, -5.442, -8.511], [-4.758, -6.739, -8.494], [-6.156, -0.931, -8.521], [-4.56, -1.994, -8.474], [-1.576, -2.026, -8.436], [-3.061, -0.951, -8.395], [-4.609, -3.298, -7.027], [-1.549, -3.297, -6.995], [-3.078, -4.408, -6.97], [-3.079, -8.672, -6.94], [-6.163, -4.358, -6.935], [-7.687, -7.612, -6.865], [-4.627, -7.608, -6.857], [-6.154, -8.682, -6.853], [-7.697, -6.516, -5.366], [-6.157, -1.104, -5.421], [-4.615, -6.514, -5.362], [-3.08, -1.116, -5.377], [-4.618, -2.196, -5.409], [-6.155, -5.431, -5.392], [-1.541, -2.194, -5.399], [-3.079, -5.433, -5.396], [-6.157, -4.354, -3.848], [-7.696, -7.619, -3.848], [-3.079, -4.354, -3.848], [-4.618, -7.619, -3.848], [-3.079, 0.0, -3.848], [-4.618, -3.265, -3.848], [0.0, 0.0, -3.848], [-1.539, -3.265, -3.848], [-4.618, -2.177, -2.309], [-6.157, -5.442, -2.309], [-1.539, -2.177, -2.309], [-3.079, -5.442, -2.309], [-4.618, -6.531, -2.309], [-3.079, -1.088, -2.309], [-7.696, -6.531, -2.309], [-6.157, -1.088, -2.309], [-3.079, 0.0, -0.77], [-4.618, -3.265, -0.77], [0.0, 0.0, -0.77], [-1.539, -3.265, -0.77], [-3.079, -4.354, -0.77], [-4.618, -7.619, -0.77], [-6.157, -4.354, -0.77], [-7.696, -7.619, -0.77], [-4.618, -6.531, 0.77], [-3.079, -1.088, 0.77], [-7.696, -6.531, 0.77], [-6.157, -1.088, 0.77], [-1.539, -2.177, 0.77], [-3.079, -5.442, 0.77], [-4.618, -2.177, 0.77], [-6.157, -5.442, 0.77], [-3.079, -4.354, 2.309], [-4.618, -7.619, 2.309], [-6.157, -4.354, 2.309], [-7.696, -7.619, 2.309], [0.0, 0.0, 2.309], [-1.539, -3.265, 2.309], [-3.079, 0.0, 2.309], [-4.618, -3.265, 2.309], [-1.539, -2.177, 3.848], [-3.079, -5.442, 3.848], [-4.618, -2.177, 3.848], [-6.157, -5.442, 3.848], [-7.696, -6.531, 3.848], [-6.157, -1.088, 3.848], [-4.618, -6.531, 3.848], [-3.079, -1.088, 3.848], [0.003, -0.0, 5.387], [-1.537, -3.263, 5.383], [-3.085, -0.001, 5.378], [-4.617, -3.266, 5.41], [-6.154, -4.352, 5.384], [-7.698, -7.618, 5.388], [-3.078, -4.35, 5.386], [-4.619, -7.622, 5.403], [-3.092, -1.105, 6.906], [-1.544, -2.163, 6.921], [-6.151, -5.457, 6.911], [-7.692, -6.523, 6.928], [-3.082, -5.455, 6.921], [-6.148, -1.099, 6.928], [-4.614, -6.54, 6.966], [-4.627, -2.208, 6.988], [-1.564, -3.263, 8.392], [-6.18, -8.696, 8.404], [-6.23, -4.36, 8.434], [-9.158, -8.672, 8.447], [-3.071, -4.352, 8.447], [-7.657, -7.561, 8.483], [-4.605, -7.633, 8.493], [-4.659, -3.269, 8.58], [-2.858, -1.067, 9.914], [-7.772, -6.259, 10.19], [-4.76, -1.639, 10.256], [-1.754, -2.728, 10.33], [-4.614, -8.313, 10.428], [-4.675, -4.554, 10.457], [-3.615, -6.393, 12.225], [-6.794, -8.071, 12.223], [-6.757, -4.638, 12.286], [-0.542, -1.214, 12.407], [-3.677, -2.938, 12.426], [-1.614, -2.948, 14.214], [-4.647, -1.073, 14.175], [-4.756, -8.073, 14.118], [-7.74, -6.397, 14.181], [-4.721, -4.736, 14.171], [-2.641, -1.145, 16.0], [-8.848, -8.122, 16.035], [-5.72, -6.405, 16.079], [-2.66, -4.667, 16.038], [-5.713, -2.904, 15.997], [-1.63, -2.876, 17.857], [-4.677, -1.168, 17.869], [-4.733, -8.219, 17.972], [-7.744, -6.409, 17.884], [-4.684, -4.577, 17.919]]}, "structure_relaxed_in_r2scan": {"lattice_angstrom": [[-6.157, 0.0, 0.0], [-3.079, -8.707, 0.0], [-1.686, 2.354, 31.906]], "species": ["Te", "Te", "Te", "Te", "Te", "Ti", "Ti", "Ti", "Ti", "Ti", "C", "Si", "C", "Si", "C", "Si", "Si", "C", "C", "C", "Si", "Si", "Si", "C", "C", "Si", "Si", "C", "Si", "C", "Si", "C", "Si", "C", "Si", "C", "Si", "C", "Si", "C", "Si", "C", "Si", "C", "Si", "C", "Si", "C", "Si", "C", "Si", "C", "Si", "C", "Si", "C", "Si", "C", "Si", "C", "Si", "C", "Si", "C", "Si", "C", "Si", "C", "Si", "C", "Si", "C", "Si", "C", "Si", "C", "Si", "C", "Si", "C", "Si", "C", "Si", "C", "Si", "C", "Si", "C", "Si", "C", "C", "Si", "C", "Si", "C", "C", "Si", "Si", "C", "Si", "Si", "Si", "Si", "C", "C", "C", "C", "Ti", "Ti", "Ti", "Ti", "Ti", "Te", "Te", "Te", "Te", "Te", "Ti", "Ti", "Ti", "Ti", "Ti", "Te", "Te", "Te", "Te", "Te", "Ti", "Ti", "Ti", "Ti", "Ti"], "cartesian_positions_angstrom": [[-5.104, -6.947, -12.22], [-5.082, -0.043, -12.147], [-5.033, -3.606, -12.199], [-2.07, -1.787, -12.136], [-1.959, -5.186, -12.158], [-6.182, -1.857, -10.37], [-3.123, -7.012, -10.332], [-6.162, -8.518, -10.15], [-1.606, -4.373, -9.527], [-4.683, -4.333, -9.542], [-3.09, -5.542, -8.578], [-7.522, -6.769, -8.531], [-6.178, -5.394, -8.484], [-4.807, -6.749, -8.504], [-6.149, -0.987, -8.51], [-4.536, -2.048, -8.475], [-1.6, -2.065, -8.448], [-3.062, -0.955, -8.404], [-4.606, -3.293, -6.991], [-1.558, -3.296, -6.972], [-3.085, -4.423, -6.993], [-3.078, -8.686, -6.946], [-6.163, -4.348, -6.928], [-7.691, -7.613, -6.867], [-4.625, -7.613, -6.86], [-6.156, -8.682, -6.862], [-7.7, -6.517, -5.375], [-6.16, -1.103, -5.414], [-4.614, -6.516, -5.37], [-3.081, -1.109, -5.374], [-4.617, -2.191, -5.403], [-6.156, -5.43, -5.388], [-1.546, -2.192, -5.397], [-3.078, -5.434, -5.397], [-6.157, -4.354, -3.848], [-7.696, -7.619, -3.848], [-3.079, -4.354, -3.848], [-4.618, -7.619, -3.848], [-3.079, 0.0, -3.848], [-4.618, -3.265, -3.848], [0.0, 0.0, -3.848], [-1.539, -3.265, -3.848], [-4.618, -2.177, -2.309], [-6.157, -5.442, -2.309], [-1.539, -2.177, -2.309], [-3.079, -5.442, -2.309], [-4.618, -6.531, -2.309], [-3.079, -1.088, -2.309], [-7.696, -6.531, -2.309], [-6.157, -1.088, -2.309], [-3.079, 0.0, -0.77], [-4.618, -3.265, -0.77], [0.0, 0.0, -0.77], [-1.539, -3.265, -0.77], [-3.079, -4.354, -0.77], [-4.618, -7.619, -0.77], [-6.157, -4.354, -0.77], [-7.696, -7.619, -0.77], [-4.618, -6.531, 0.77], [-3.079, -1.088, 0.77], [-7.696, -6.531, 0.77], [-6.157, -1.088, 0.77], [-1.539, -2.177, 0.77], [-3.079, -5.442, 0.77], [-4.618, -2.177, 0.77], [-6.157, -5.442, 0.77], [-3.079, -4.354, 2.309], [-4.618, -7.619, 2.309], [-6.157, -4.354, 2.309], [-7.696, -7.619, 2.309], [0.0, 0.0, 2.309], [-1.539, -3.265, 2.309], [-3.079, 0.0, 2.309], [-4.618, -3.265, 2.309], [-1.539, -2.177, 3.848], [-3.079, -5.442, 3.848], [-4.618, -2.177, 3.848], [-6.157, -5.442, 3.848], [-7.696, -6.531, 3.848], [-6.157, -1.088, 3.848], [-4.618, -6.531, 3.848], [-3.079, -1.088, 3.848], [0.006, -0.002, 5.388], [-1.533, -3.259, 5.387], [-3.083, -0.0, 5.381], [-4.612, -3.264, 5.408], [-6.149, -4.35, 5.385], [-7.696, -7.617, 5.384], [-3.074, -4.349, 5.389], [-4.616, -7.622, 5.4], [-3.088, -1.098, 6.916], [-1.535, -2.152, 6.924], [-6.143, -5.454, 6.905], [-7.681, -6.522, 6.924], [-3.073, -5.451, 6.923], [-6.14, -1.094, 6.925], [-4.605, -6.539, 6.961], [-4.624, -2.209, 6.993], [-1.554, -3.25, 8.402], [-6.175, -8.68, 8.405], [-6.229, -4.356, 8.429], [-9.151, -8.677, 8.453], [-3.059, -4.345, 8.455], [-7.652, -7.55, 8.473], [-4.589, -7.626, 8.488], [-4.659, -3.277, 8.587], [-2.876, -1.048, 9.94], [-7.821, -6.337, 10.251], [-4.799, -1.597, 10.27], [-1.781, -2.71, 10.346], [-4.623, -8.289, 10.406], [-4.701, -4.534, 10.444], [-3.664, -6.39, 12.222], [-6.814, -8.079, 12.242], [-6.801, -4.645, 12.245], [-0.554, -1.2, 12.384], [-3.725, -2.932, 12.426], [-1.637, -2.926, 14.182], [-4.688, -1.076, 14.159], [-4.758, -8.09, 14.114], [-7.791, -6.369, 14.159], [-4.772, -4.72, 14.15], [-2.664, -1.141, 16.0], [-8.871, -8.109, 16.025], [-5.767, -6.393, 16.058], [-2.707, -4.653, 16.011], [-5.737, -2.903, 16.006], [-1.651, -2.903, 17.839], [-4.697, -1.137, 17.855], [-4.754, -8.181, 17.949], [-7.796, -6.384, 17.89], [-4.715, -4.589, 17.934]]}}], "notes_on_the_results": {"notes": ["the search could add or remove atoms at the chemical potentials given, as if from a reservoir, and the interface energy includes what that gained; had the two crystals been their only source, with pure elements left over, the same cells would give 2.41 J/m², or less if those elements reacted in turn"]}, "run_times": ["structure search with the learned potential PET-MAD (132 atoms): 690 s on 16 vCPUs (AMD EPYC).", "r²SCAN relaxation in our DFT code (132 atoms): 186 s on 16 vCPUs (Intel Xeon).", "r²SCAN single point in our DFT code (132 atoms): 659 s on 16 vCPUs (Intel Xeon)."]}